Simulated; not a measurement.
{"formula": "BaTiP2S8", "space_group": "P-3", "property": "refractive index and optical absorption", "method": {"name": "r²SCAN by independent particles, moved to HSE06's gap, without excitons, local fields, phonons or spin–orbit coupling", "program": "dft", "known_error": "In our tests on 54 crystals with direct gaps over 1.2 eV, it missed the refractive index measured below the gap by 3% on average, while Abbe numbers were about a quarter too high, and absorption near the edge was often only half the measured."}, "notes": ["The onsets share the error of HSE06's gap. In our tests on 150 semiconductors to which it gave 1 to 4 eV, HSE06 missed the measured gap by 0.3 eV on average, and was up to about 1 eV too narrow in ionic ones.", "Coordinates of k are in the reciprocal axes of the conventional cell."], "structure": {"cell": {"a": 5.967, "c": 8.64}, "sites": [["Ba", "1a", 0, 0, 0], ["Ti", "1b", 0, 0, 0.5], ["P", "2d", "1/3", "2/3", 0.2654], ["S", "2d", "1/3", "2/3", 0.0348], ["S", "6g", 0.0023, 0.3305, 0.3336]], "relaxed_in": "r²SCAN", "starting_structure": "a calculated one from the Alexandria database"}, "values": {"refractive_index_at_long_wavelengths": 2.91, "electronic_permittivity": 8.46, "refractive_index_at_589_nm": 3.86, "refractive_index_at_589_nm_by_polarisation": {"across c": 4.12, "along c": 3.28}, "birefringence_at_long_wavelengths": 0.038, "birefringence_at_589_nm": 0.836, "abbe_number": null, "onset_of_direct_absorption_at_1_per_μm_eV": 1.69, "onset_above_band_gap_eV": 0.13, "onset_of_direct_absorption_at_10_per_μm_eV": 1.82, "direct_absorption_at_589_nm_per_μm": 19, "efficiency_of_an_ideal_solar_cell_0.5_μm_thick_by_direct_absorption_percent": 26.2}, "ground_state": {"method": "r²SCAN", "program": "dft", "energy_above_hull_meV_per_atom": 80, "magnetic_order": "none"}, "notes_on_the_results": {"notes": ["Every transition is moved up by 0.60 eV, which makes the least direct gap 1.69 eV, as in HSE06. The band gap in HSE06 is 1.56 eV, and without phonons nothing is absorbed between the two.", "The transition across r²SCAN's least direct gap, at a point near k = (0.36, 0.27, 0.16), is weak: its Kane energy 2|p|²/m is 0.09 eV, as a mean over polarisations (0.13 across c and 0.00 along c). No transition at that point up to 3.0 eV higher has a mean Kane energy of 1 eV.", "The polarisations' onsets lie close together: their spread, from where one reaches 1 per μm to where all do, is 0.05 eV.", "Up to 9 eV, the mean ε₂, smoothed by 0.1 eV, has peaks of 11 at 2.3 eV, 5.5 at 4.1 eV and 6.1 at 5.1 eV.", "Light of 589 nm lies above the direct gap, so the index there is the real part of a complex one, which we haven't tested and which can change fast with the wavelength. The mean index doesn't rise from 656 nm to 486, where it is 3.82 and 2.58, so it has no Abbe number.", "Sunlight (AM1.5G) offers 26.8 mA/cm² above the band gap of 1.56 eV, of which a film 500 nm thick on a mirror, with no reflection at its front, absorbs 22.5 by direct transitions. With only the radiative loss of a perfect absorber with that gap, a film's efficiency would be 26.2%.", "The remaining notes are on the crystal's structure and ground state.", "At its size, the gap in r²SCAN is typically 20 to 40% too narrow, by our tests, and can be under half the real one."]}, "run_times": {"this_property": ["HSE06 single point with band energies (12 atoms, 72 k-points, bands at 3 k-points): 33 s on 16 vCPUs (AMD EPYC).", "r²SCAN single point with independent-particle optics (12 atoms, 150 k-points, 75-point k-mesh for the optics, 101 bands, k·p interpolation between the k-points): 38 s on 4 vCPUs (AMD EPYC).", "r²SCAN single point with independent-particle optics (12 atoms, 150 k-points, 1 k-point for the optics, 28 empty bands): 21 s on 4 vCPUs (AMD EPYC).", "Together these used 13 vCPU-minutes."]}}